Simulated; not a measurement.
{"material": "monolayer MoSSe (Se side down) on Fe(100)", "family": "contacts to monolayer semiconductors", "design": {"channel": "Se-down-MoSSe", "contact": "Fe", "face": "(100)"}, "system": "monolayer MoSSe (Se side down) on Fe(100)", "channel": "MoSSe (Se side down)", "contact": "Fe", "contact_structure": "bcc", "contact_face": "(100)", "method": "One unstrained sheet on a slab of the contact, relaxed in r²SCAN+rVV10 by our DFT code, with 0.1 eV of Gaussian smearing, from a structure that the learned potential PET-MAD had chosen and relaxed. The free sheet's HSE06 band edges, with spin–orbit shifts from r²SCAN in VASP, are placed by the electrostatic potential at the sheet's innermost atoms. The values are the cells' weighted mean.", "check_against_measurements": {"summary": "Against published spectra of 18 monolayers on clean conductors (such as those of Bruix et al.), hole barriers were 0.20 eV off (root mean square, and 0.64 at worst), and the change from one channel to another 0.13 eV off, while three monolayer transistors' electron barriers (Xing et al. and Liu et al.) were 0.16 to 0.63 eV under the calculated ones. The change from one contact to another is much less sure: in those spectra it was 0.23 eV off, no better than predicting no change (0.20), and in devices, mostly of thicker flakes that were calculated as one sheet, it was 0.34 eV off against 0.42, a gain that rests on one laboratory's series, with only 5 of 14 large calculated changes measured at half their size or more. One more measured contact gave no result, as its relaxation didn't settle. A later comparison, with one spectrum each of MoSSe, WSSe, PtTe₂, phosphorene, arsenene and PbI₂ (such as that of Sakano et al.), was worse: their hole barriers were 0.38 eV off (0.73 for phosphorene), and a change of channel 0.41 eV, against 0.73 for predicting none. Beyond those, only the dichalcogenides of Mo and W, PtSe₂, InSe and GaSe were compared. The other properties, the metallic compounds and most of the other contacts weren't.", "properties": {"electron barrier": {"bar": "missed, with an error of 0.23 eV in a change of contact in spectra, against 0.20 for predicting no change, though it met the bar in devices and, over all the spectra, for a change of channel", "least_change_taken_as_resolved": "0.45 eV"}, "hole barrier": {"bar": "missed, with an error of 0.23 eV in a change of contact in spectra, against 0.20 for predicting no change, though it met the bar in devices and, over all the spectra, for a change of channel", "least_change_taken_as_resolved": "0.45 eV"}}, "failed": {"a barrier's change between two contacts, against spectra": "an error in a change of 0.23 eV, against a bar of 0.40 and 0.20 for predicting no change, though it beat that against devices"}}, "limits": "This is an ideal, clean and static contact to an undoped sheet, unlike a metal that is evaporated straight onto one. The free sheet's edges are moved rigidly, which leaves out the contact's screening of the gap and the mixing of their states. Barriers read from transistors can be far lower. Only pure Fe, Co and Ni have spin, and no charge density wave is looked for, though a contact's free top layer can relax into one. The sheet can shift one thin slab's work function by up to about 0.3 eV.", "notes": ["its edges are moved with the potential at its middle, so once carriers enter a band that lies on one side, the barriers can be off by about 0.3 eV"], "caution": "Some of these results are doubtful; see the notes after them.", "definitions": "The electron barrier is the sheet's conduction edge less the Fermi level, and the hole barrier the Fermi level less its valence edge. The spacing is between the two facing planes of atoms. The work of separation parts the two without letting either relax.", "free_sheet": {"structure": "Janus 2H", "lattice_A": [3.237, 3.237], "ionisation_energy_eV": 5.588, "electron_affinity_eV": 3.641}, "values": {"electron_barrier_eV": 0.622, "hole_barrier_eV": 1.325, "work_function_of_slab_underside_eV": 3.842, "vacuum_level_change_on_adding_sheet_eV": 1.143, "rigid_work_of_separation_J_per_m2": 1.108, "spacing_between_outer_planes_A": 2.444}, "cells": [{"contact_thickness": "6 planes", "contact_strains": [0.0196, -0.0189], "area_A2": 81.65, "weight": 0.5, "values": {"electron_barrier_eV": 0.63, "hole_barrier_eV": 1.318, "work_function_of_slab_underside_eV": 3.882, "vacuum_level_change_on_adding_sheet_eV": 1.112, "rigid_work_of_separation_J_per_m2": 1.072, "spacing_between_outer_planes_A": 2.452}, "largest_force_eV_per_A": 0.027, "structure_from_learned_potential": {"cell_A": [[0.0, 5.606, 0.0], [-14.565, -2.803, 0.0], [0.0, 0.0, 25.591]], "symbols": ["Mo", "S", "Se", "Mo", "S", "Se", "Mo", "S", "Se", "Mo", "S", "Se", "Mo", "S", "Se", "Mo", "S", "Se", "Mo", "S", "Se", "Mo", "S", "Se", "Mo", "S", "Se", "Fe", "Fe", "Fe", "Fe", "Fe", "Fe", "Fe", "Fe", "Fe", "Fe", "Fe", "Fe", "Fe", "Fe", "Fe", "Fe", "Fe", "Fe", "Fe", "Fe", "Fe", "Fe", "Fe", "Fe", "Fe", "Fe", "Fe", "Fe", "Fe", "Fe", "Fe", "Fe", "Fe", "Fe", "Fe", "Fe", "Fe", "Fe", "Fe", "Fe", "Fe", "Fe", "Fe", "Fe", "Fe", "Fe", "Fe", "Fe", "Fe", "Fe", "Fe", "Fe", "Fe", "Fe", "Fe", "Fe", "Fe", "Fe", "Fe", "Fe"], "positions_A": [[-18.319, 0.962, 16.988], [-18.275, 2.855, 18.503], [-18.306, 2.839, 15.311], [-15.083, 0.975, 16.961], [-15.063, 2.846, 18.491], [-15.035, 2.844, 15.281], [-16.662, 3.806, 16.969], [-16.686, 5.658, 18.498], [-16.702, 5.641, 15.218], [-11.857, 0.998, 17.009], [-11.867, 2.842, 18.551], [-11.81, 2.841, 15.298], [-13.432, 3.788, 16.98], [-13.482, 5.661, 18.503], [-13.448, 5.623, 15.216], [-8.603, 0.975, 17.071], [-8.606, 2.842, 18.591], [-8.604, 2.834, 15.41], [-10.236, 3.769, 17.052], [-10.254, 5.662, 18.556], [-10.23, 5.596, 15.295], [-5.357, 1.006, 17.023], [-5.336, 2.848, 18.561], [-5.397, 2.842, 15.298], [-6.971, 3.767, 17.056], [-6.957, 5.659, 18.564], [-6.981, 5.598, 15.307], [0.197, -0.009, 13.024], [-2.982, -0.016, 13.112], [-5.977, -0.017, 13.15], [-8.627, 0.011, 13.486], [-11.529, -0.025, 13.14], [-0.159, 2.801, 13.04], [-2.858, 2.799, 12.946], [-5.853, 2.81, 12.979], [-8.682, 2.81, 13.139], [-11.591, 2.82, 12.964], [-1.439, 4.404, 11.892], [-4.44, 4.366, 11.886], [-7.465, -1.246, 11.923], [-9.962, -1.226, 11.987], [-13.074, -1.2, 11.907], [-1.44, 1.198, 11.899], [-4.442, 1.239, 11.896], [-7.458, 1.259, 11.926], [-9.974, 1.24, 11.984], [-13.063, 1.201, 11.909], [-2.913, 2.803, 10.594], [-5.826, 2.803, 10.594], [-8.739, 2.803, 10.594], [-11.652, 2.803, 10.594], [0.0, 0.0, 10.594], [-2.913, 0.0, 10.594], [-5.826, 0.0, 10.594], [-8.739, 0.0, 10.594], [-11.652, 0.0, 10.594], [0.0, 2.803, 10.594], [-4.37, 1.402, 9.356], [-7.282, 1.402, 9.356], [-10.196, 1.402, 9.356], [-13.108, 1.402, 9.356], [-1.456, 4.204, 9.356], [-4.37, 4.204, 9.356], [-7.282, -1.402, 9.356], [-10.196, -1.402, 9.356], [-13.108, -1.402, 9.356], [-1.456, 1.402, 9.356], [-5.826, 0.0, 8.046], [-8.739, 0.0, 8.046], [-11.652, 0.0, 8.046], [0.0, 2.803, 8.046], [-2.913, 2.803, 8.046], [-5.826, 2.803, 8.046], [-8.739, 2.803, 8.046], [-11.652, 2.803, 8.046], [0.0, 0.0, 8.046], [-2.913, 0.0, 8.046], [-7.282, -1.402, 7.0], [-10.196, -1.402, 7.0], [-13.108, -1.402, 7.0], [-1.456, 1.402, 7.0], [-4.37, 1.402, 7.0], [-7.282, 1.402, 7.0], [-10.196, 1.402, 7.0], [-13.108, 1.402, 7.0], [-1.456, 4.204, 7.0], [-4.37, 4.204, 7.0]]}, "structure_after_dft": {"cell_A": [[0.0, 5.606, 0.0], [-14.565, -2.803, 0.0], [0.0, 0.0, 25.591]], "symbols": ["Mo", "S", "Se", "Mo", "S", "Se", "Mo", "S", "Se", "Mo", "S", "Se", "Mo", "S", "Se", "Mo", "S", "Se", "Mo", "S", "Se", "Mo", "S", "Se", "Mo", "S", "Se", "Fe", "Fe", "Fe", "Fe", "Fe", "Fe", "Fe", "Fe", "Fe", "Fe", "Fe", "Fe", "Fe", "Fe", "Fe", "Fe", "Fe", "Fe", "Fe", "Fe", "Fe", "Fe", "Fe", "Fe", "Fe", "Fe", "Fe", "Fe", "Fe", "Fe", "Fe", "Fe", "Fe", "Fe", "Fe", "Fe", "Fe", "Fe", "Fe", "Fe", "Fe", "Fe", "Fe", "Fe", "Fe", "Fe", "Fe", "Fe", "Fe", "Fe", "Fe", "Fe", "Fe", "Fe", "Fe", "Fe", "Fe", "Fe", "Fe", "Fe"], "positions_A": [[-18.3, 0.988, 17.535], [-18.286, 2.858, 19.052], [-18.264, 2.848, 15.812], [-15.064, 0.986, 17.525], [-15.041, 2.852, 19.048], [-15.044, 2.857, 15.815], [-16.661, 3.791, 17.535], [-16.676, 5.661, 19.052], [-16.697, 5.652, 15.814], [-11.821, 0.985, 17.501], [-11.808, 2.845, 19.029], [-11.817, 2.862, 15.803], [-13.428, 3.792, 17.522], [-13.431, 5.665, 19.033], [-13.464, 5.643, 15.786], [-8.576, 0.984, 17.5], [-8.588, 2.845, 19.029], [-8.58, 2.862, 15.802], [-10.198, 3.792, 17.509], [-10.198, 5.665, 19.018], [-10.198, 5.638, 15.762], [-5.333, 0.986, 17.524], [-5.356, 2.851, 19.047], [-5.352, 2.857, 15.815], [-6.968, 3.792, 17.521], [-6.965, 5.664, 19.032], [-6.934, 5.642, 15.784], [-0.045, 0.024, 13.334], [-2.943, 0.015, 13.357], [-5.834, 0.007, 13.37], [-8.738, 0.009, 13.368], [-11.654, 0.011, 13.365], [0.014, 2.81, 13.369], [-2.875, 2.821, 13.356], [-5.785, 2.824, 13.332], [-8.715, 2.824, 13.308], [-11.674, 2.823, 13.308], [-1.458, 4.209, 11.941], [-4.368, 4.206, 11.942], [-7.277, -1.4, 11.94], [-10.194, -1.401, 11.942], [-13.112, -1.4, 11.943], [-1.459, 1.404, 11.938], [-4.367, 1.407, 11.946], [-7.277, 1.404, 11.945], [-10.193, 1.405, 11.948], [-13.113, 1.406, 11.946], [-2.913, 2.803, 10.507], [-5.826, 2.803, 10.507], [-8.739, 2.803, 10.507], [-11.652, 2.803, 10.507], [0.0, 0.0, 10.507], [-2.913, 0.0, 10.507], [-5.826, 0.0, 10.507], [-8.739, 0.0, 10.507], [-11.652, 0.0, 10.507], [0.0, 2.803, 10.507], [-4.37, 1.402, 9.068], [-7.282, 1.402, 9.068], [-10.196, 1.402, 9.068], [-13.108, 1.402, 9.068], [-1.456, 4.204, 9.068], [-4.37, 4.204, 9.068], [-7.282, -1.402, 9.068], [-10.196, -1.402, 9.068], [-13.108, -1.402, 9.068], [-1.456, 1.402, 9.068], [-5.826, 0.0, 7.618], [-8.739, 0.0, 7.618], [-11.652, 0.0, 7.618], [0.0, 2.803, 7.618], [-2.913, 2.803, 7.618], [-5.826, 2.803, 7.618], [-8.739, 2.803, 7.618], [-11.652, 2.803, 7.618], [0.0, 0.0, 7.618], [-2.913, 0.0, 7.618], [-7.282, -1.402, 6.255], [-10.196, -1.402, 6.255], [-13.108, -1.402, 6.255], [-1.456, 1.402, 6.255], [-4.37, 1.402, 6.255], [-7.282, 1.402, 6.255], [-10.196, 1.402, 6.255], [-13.108, 1.402, 6.255], [-1.456, 4.204, 6.255], [-4.37, 4.204, 6.255]]}}, {"contact_thickness": "7 planes", "contact_strains": [0.0196, -0.0189], "area_A2": 81.65, "weight": 0.5, "values": {"electron_barrier_eV": 0.615, "hole_barrier_eV": 1.333, "work_function_of_slab_underside_eV": 3.801, "vacuum_level_change_on_adding_sheet_eV": 1.174, "rigid_work_of_separation_J_per_m2": 1.145, "spacing_between_outer_planes_A": 2.435}, "largest_force_eV_per_A": 0.064, "structure_from_learned_potential": {"cell_A": [[0.0, 5.606, 0.0], [-14.565, -2.803, 0.0], [0.0, 0.0, 26.824]], "symbols": ["Mo", "S", "Se", "Mo", "S", "Se", "Mo", "S", "Se", "Mo", "S", "Se", "Mo", "S", "Se", "Mo", "S", "Se", "Mo", "S", "Se", "Mo", "S", "Se", "Mo", "S", "Se", "Fe", "Fe", "Fe", "Fe", "Fe", "Fe", "Fe", "Fe", "Fe", "Fe", "Fe", "Fe", "Fe", "Fe", "Fe", "Fe", "Fe", "Fe", "Fe", "Fe", "Fe", "Fe", "Fe", "Fe", "Fe", "Fe", "Fe", "Fe", "Fe", "Fe", "Fe", "Fe", "Fe", "Fe", "Fe", "Fe", "Fe", "Fe", "Fe", "Fe", "Fe", "Fe", "Fe", "Fe", "Fe", "Fe", "Fe", "Fe", "Fe", "Fe", "Fe", "Fe", "Fe", "Fe", "Fe", "Fe", "Fe", "Fe", "Fe", "Fe", "Fe", "Fe", "Fe", "Fe", "Fe", "Fe", "Fe", "Fe", "Fe", "Fe"], "positions_A": [[-22.412, 1.007, 18.294], [-22.418, 2.873, 19.819], [-22.433, 2.858, 16.574], [-19.175, 1.024, 18.286], [-19.174, 2.878, 19.808], [-19.191, 2.831, 16.486], [-20.797, 3.781, 18.284], [-20.786, 5.665, 19.81], [-20.781, 5.661, 16.629], [-15.941, 1.028, 18.283], [-15.944, 2.88, 19.801], [-15.936, 2.822, 16.448], [-17.561, 3.766, 18.262], [-17.556, 5.654, 19.795], [-17.556, 5.662, 16.646], [-12.708, 1.021, 18.3], [-12.71, 2.879, 19.822], [-12.677, 2.843, 16.531], [-14.321, 3.771, 18.27], [-14.335, 5.658, 19.803], [-14.324, 5.664, 16.645], [-9.474, 1.003, 18.298], [-9.458, 2.872, 19.824], [-9.457, 2.862, 16.592], [-11.084, 3.789, 18.298], [-11.096, 5.671, 19.824], [-11.108, 5.661, 16.626], [-0.058, 0.001, 14.275], [-2.878, 0.002, 14.291], [-5.75, 0.0, 14.255], [-8.445, -0.0, 14.318], [-11.684, -0.005, 14.394], [0.014, 2.813, 14.393], [-2.925, 2.817, 14.391], [-5.779, 2.799, 14.382], [-9.026, 2.808, 14.315], [-11.748, 2.799, 14.266], [-1.458, 4.064, 13.126], [-4.354, 4.094, 13.11], [-7.292, -1.591, 13.189], [-10.18, -1.211, 13.193], [-13.126, -1.279, 13.119], [-1.459, 1.553, 13.13], [-4.349, 1.52, 13.109], [-7.297, 1.593, 13.186], [-10.182, 1.215, 13.193], [-13.122, 1.283, 13.119], [-2.913, 2.803, 11.866], [-5.826, 2.803, 11.866], [-8.739, 2.803, 11.866], [-11.652, 2.803, 11.866], [0.0, 0.0, 11.866], [-2.913, 0.0, 11.866], [-5.826, 0.0, 11.866], [-8.739, 0.0, 11.866], [-11.652, 0.0, 11.866], [0.0, 2.803, 11.866], [-4.37, 1.402, 10.619], [-7.282, 1.402, 10.619], [-10.196, 1.402, 10.619], [-13.108, 1.402, 10.619], [-1.456, 4.204, 10.619], [-4.37, 4.204, 10.619], [-7.282, -1.402, 10.619], [-10.196, -1.402, 10.619], [-13.108, -1.402, 10.619], [-1.456, 1.402, 10.619], [-5.826, 0.0, 9.36], [-8.739, 0.0, 9.36], [-11.652, 0.0, 9.36], [0.0, 2.803, 9.36], [-2.913, 2.803, 9.36], [-5.826, 2.803, 9.36], [-8.739, 2.803, 9.36], [-11.652, 2.803, 9.36], [0.0, 0.0, 9.36], [-2.913, 0.0, 9.36], [-7.282, -1.402, 8.061], [-10.196, -1.402, 8.061], [-13.108, -1.402, 8.061], [-1.456, 1.402, 8.061], [-4.37, 1.402, 8.061], [-7.282, 1.402, 8.061], [-10.196, 1.402, 8.061], [-13.108, 1.402, 8.061], [-1.456, 4.204, 8.061], [-4.37, 4.204, 8.061], [-8.739, 2.803, 7.0], [-11.652, 2.803, 7.0], [0.0, 0.0, 7.0], [-2.913, 0.0, 7.0], [-5.826, 0.0, 7.0], [-8.739, 0.0, 7.0], [-11.652, 0.0, 7.0], [0.0, 2.803, 7.0], [-2.913, 2.803, 7.0], [-5.826, 2.803, 7.0]]}, "structure_after_dft": {"cell_A": [[0.0, 5.606, 0.0], [-14.565, -2.803, 0.0], [0.0, 0.0, 26.824]], "symbols": ["Mo", "S", "Se", "Mo", "S", "Se", "Mo", "S", "Se", "Mo", "S", "Se", "Mo", "S", "Se", "Mo", "S", "Se", "Mo", "S", "Se", "Mo", "S", "Se", "Mo", "S", "Se", "Fe", "Fe", "Fe", "Fe", "Fe", "Fe", "Fe", "Fe", "Fe", "Fe", "Fe", "Fe", "Fe", "Fe", "Fe", "Fe", "Fe", "Fe", "Fe", "Fe", "Fe", "Fe", "Fe", "Fe", "Fe", "Fe", "Fe", "Fe", "Fe", "Fe", "Fe", "Fe", "Fe", "Fe", "Fe", "Fe", "Fe", "Fe", "Fe", "Fe", "Fe", "Fe", "Fe", "Fe", "Fe", "Fe", "Fe", "Fe", "Fe", "Fe", "Fe", "Fe", "Fe", "Fe", "Fe", "Fe", "Fe", "Fe", "Fe", "Fe", "Fe", "Fe", "Fe", "Fe", "Fe", "Fe", "Fe", "Fe", "Fe", "Fe"], "positions_A": [[-22.399, 0.988, 18.86], [-22.408, 2.86, 20.375], [-22.442, 2.844, 17.134], [-19.168, 0.991, 18.833], [-19.165, 2.862, 20.344], [-19.201, 2.836, 17.088], [-20.8, 3.786, 18.84], [-20.773, 5.652, 20.363], [-20.79, 5.661, 17.137], [-15.938, 0.991, 18.822], [-15.94, 2.862, 20.333], [-15.925, 2.835, 17.073], [-17.557, 3.783, 18.808], [-17.549, 5.645, 20.337], [-17.557, 5.666, 17.117], [-12.707, 0.99, 18.848], [-12.706, 2.861, 20.361], [-12.663, 2.84, 17.113], [-14.311, 3.784, 18.821], [-14.333, 5.648, 20.348], [-14.315, 5.664, 17.125], [-9.475, 0.987, 18.863], [-9.456, 2.857, 20.381], [-9.44, 2.85, 17.144], [-11.07, 3.788, 18.856], [-11.096, 5.657, 20.376], [-11.092, 5.658, 17.144], [0.027, 0.013, 14.701], [-2.93, 0.017, 14.692], [-5.846, 0.01, 14.711], [-8.699, 0.013, 14.709], [-11.576, 0.02, 14.682], [0.062, 2.822, 14.644], [-2.941, 2.83, 14.632], [-5.9, 2.816, 14.664], [-8.806, 2.826, 14.698], [-11.655, 2.813, 14.712], [-1.451, 4.204, 13.298], [-4.385, 4.203, 13.286], [-7.291, -1.402, 13.281], [-10.192, -1.396, 13.276], [-13.096, -1.396, 13.287], [-1.454, 1.407, 13.305], [-4.378, 1.408, 13.291], [-7.293, 1.407, 13.282], [-10.191, 1.405, 13.277], [-13.095, 1.402, 13.283], [-2.913, 2.803, 11.854], [-5.826, 2.803, 11.854], [-8.739, 2.803, 11.854], [-11.652, 2.803, 11.854], [0.0, 0.0, 11.854], [-2.913, 0.0, 11.854], [-5.826, 0.0, 11.854], [-8.739, 0.0, 11.854], [-11.652, 0.0, 11.854], [0.0, 2.803, 11.854], [-4.37, 1.402, 10.424], [-7.282, 1.402, 10.424], [-10.196, 1.402, 10.424], [-13.108, 1.402, 10.424], [-1.456, 4.204, 10.424], [-4.37, 4.204, 10.424], [-7.282, -1.402, 10.424], [-10.196, -1.402, 10.424], [-13.108, -1.402, 10.424], [-1.456, 1.402, 10.424], [-5.826, 0.0, 8.998], [-8.739, 0.0, 8.998], [-11.652, 0.0, 8.998], [0.0, 2.803, 8.998], [-2.913, 2.803, 8.998], [-5.826, 2.803, 8.998], [-8.739, 2.803, 8.998], [-11.652, 2.803, 8.998], [0.0, 0.0, 8.998], [-2.913, 0.0, 8.998], [-7.282, -1.402, 7.55], [-10.196, -1.402, 7.55], [-13.108, -1.402, 7.55], [-1.456, 1.402, 7.55], [-4.37, 1.402, 7.55], [-7.282, 1.402, 7.55], [-10.196, 1.402, 7.55], [-13.108, 1.402, 7.55], [-1.456, 4.204, 7.55], [-4.37, 4.204, 7.55], [-8.739, 2.803, 6.199], [-11.652, 2.803, 6.199], [0.0, 0.0, 6.199], [-2.913, 0.0, 6.199], [-5.826, 0.0, 6.199], [-8.739, 0.0, 6.199], [-11.652, 0.0, 6.199], [0.0, 2.803, 6.199], [-2.913, 2.803, 6.199], [-5.826, 2.803, 6.199]]}}], "notes_on_the_results": {"notes": ["the sheet is polar, so its ionisation energy and affinity are those of the side that faces the contact; on the free sheet's far side the vacuum level differs from that side's by +0.74 eV, in r²SCAN", "the sheet is chemically bound, by over 1 J/m², so mixed states may lie in its gap, and the barriers only say where the free sheet's edges would lie"]}, "run_times": ["starting structure from the learned potential PET-MAD, 2 runs (87 to 97 atoms): 65 to 84 s each on 16 vCPUs (AMD EPYC).", "r²SCAN+rVV10 relaxation in our DFT code, 2 runs (87 to 97 atoms): 5,151 to 5,704 s each on 60 vCPUs (AMD EPYC).", "r²SCAN+rVV10 single point in our DFT code, 2 runs (87 to 97 atoms): 1,128 to 1,467 s each on 60 vCPUs (AMD EPYC).", "r²SCAN+rVV10 single points on the whole and its two parts in our DFT code, 2 runs (87 to 97 atoms): 844 to 1,340 s each on 60 vCPUs (AMD EPYC)."]}